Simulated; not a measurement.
{"formula": "BaPtGaAl2", "space_group": "I4mm", "property": "orbital make-up of the electronic states", "method": {"name": "r²SCAN, with Löwdin's projections of the states", "program": "our DFT code", "known_error": "In our tests on 61 crystals, our DFT code and VASP agreed within 0.05 eV on a centre and 1 point on a share nine times in ten, but another choice of orbitals often changes a share by 10 to 60% of itself, and typically moves a centre by 0.1 eV, or by 0.3 for an early metal's d and 0.7 for a metal's p."}, "notes": ["Our DFT code projects the states on free atoms' orbitals, made orthogonal by Löwdin's method, and our own script averages over energy, so counts and shares are approximate.", "A shell's centre is the mean energy of the middle 80% of its filled states, over all its element's atoms, and its marks are the means around their 10% and 90% points. Its count includes its share of the bonds, so a formally empty shell has one too.", "Energies are from the Fermi level, and states are counted down to −12 eV, or −17 for Ba 5p, Ga 4s, Ga 4p and Al 3p. A shell may have gaps between its marks, so its centre is a mean and needn't be a level. Weight in a distant band can pull a mark far out, and the centre too.", "Densities of states are of both spins, and are converged to about 5%, except beside narrow peaks and in dips. Those at the Fermi level are averaged over about 0.1 eV, so beside a steep edge they take in its tail.", "The rest of the states lies in shells that aren't named, such as most elements' outer s, or in no orbital, as between the atoms. Most metals' empty p shells aren't projected on, so their neighbours' counts and shares take in part of that weight.", "The empty d shell of Ba is projected on for the shares, and not for the counts.", "The d shell of Ba is wide enough to take in part of the neighbours' states, so its weight at the Fermi level can be too high.", "These states are calculated without spin–orbit coupling, which would split Ba 5p and Pt 5d."], "values": {"filled_shells": {"Ba 5p": {"electrons_per_atom": 5.9, "centre_eV": -13.1, "lower_mark_eV": -13.3, "upper_mark_eV": -11.4}, "Pt 5d": {"electrons_per_atom": 9.1, "centre_eV": -3.54, "lower_mark_eV": -4.7, "upper_mark_eV": -2.0}, "Ga 4s": {"electrons_per_atom": 1.3, "centre_eV": -5.98, "lower_mark_eV": -8.5, "upper_mark_eV": -2.2}, "Ga 4p": {"electrons_per_atom": 2.6, "centre_eV": -2.3, "lower_mark_eV": -7.4, "upper_mark_eV": -0.4}, "Al 3p": {"electrons_per_atom": 2.2, "centre_eV": -3.24, "lower_mark_eV": -8.0, "upper_mark_eV": -0.4}}, "states_at_the_fermi_level_per_eV_per_atom": 0.4, "mean_states_per_eV_per_atom_in_ranges_from_the_fermi_level": {"−1.5 to 0 eV": 0.53, "−0.3 to 0 eV": 0.43, "0 to 0.3 eV": 0.39, "0 to 1.5 eV": 0.34}, "shares_at_the_fermi_level_percent": {"Al 3p": 34, "Ba 5d": 22, "Ga 4p": 20, "Pt 5d": 11, "Ga 4s": 2, "the rest": 12}, "states_at_the_fermi_level_per_eV_per_atom_of_its_element": {"Ba 5d": 0.44, "Pt 5d": 0.21, "Ga 4s": 0.032, "Ga 4p": 0.4, "Al 3p": 0.34}}, "structure": {"cell": {"a": 4.41, "c": 11.188}, "sites": [["Ba", "2a", 0, 0, 0], ["Pt", "2a", 0, 0, 0.3631], ["Ga", "2a", 0, 0, 0.6069], ["Al", "4b", 0, 0.5, 0.2499]], "relaxed_in": "r²SCAN", "starting_structure": "a calculated one from the Open Quantum Materials Database"}, "ground_state": {"method": "r²SCAN", "program": "our DFT code", "energy_above_hull_meV_per_atom": 73, "magnetic_order": "none"}, "notes_on_the_results": {"notes": ["Within 1.5 eV of the Fermi level the density of states, per eV and atom and averaged over about 0.1 eV, is highest (0.69) at −0.50 eV. It stays above half of that from −2.73 to +0.88 eV, which reaches beyond those 1.5 eV. Within 1.5 eV of the Fermi level it is lowest (0.19) at the upper end of that range."]}, "run_times": {"this_property": ["Our DFT code, r²SCAN single point with density of states, 2 runs (5 atoms, 9×9×9 k-mesh, 16×16×16 k-mesh for the density of states): 52 to 53 s each on 4 vCPUs (AMD EPYC).", "Of these, the runs added for the analysis of the shells (methods run: r²SCAN) used 3.5 vCPU-minutes.", "Of these, the runs added for the analysis of the Fermi level (methods run: r²SCAN) used 3.5 vCPU-minutes.", "A calculation may also rest on runs that weren't added for it."]}}